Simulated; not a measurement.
{"formula": "ErSi", "space_group": "Cmcm", "property": "relaxed structure and ground state", "method": {"name": "PBEsol", "program": "our DFT code", "in_general": "The crystal is relaxed with density functional theory in our DFT code, a plane-wave PAW code, using PBEsol, a GGA functional, with spin. DFT starts from a learned potential's guess (PET-MAD or PET-OMat) where that lies near the starting structure, and from the starting structure too where the guess goes far. A few collinear magnetic orders are tried wherever a moment survives, and the relaxation keeps the starting symmetry unless such an order lowers it. All this is at 0 K, for perfectly ordered crystals, without zero-point energy, spin–orbit coupling, a Hubbard U or long-range dispersion forces.", "caveats": ["Holding 4f in the core can leave false steps in formation energy against La and Lu, which keep it in the valence. We haven't measured them in PBEsol. A frozen 4f shell overstates the lanthanides' contraction. In our r²SCAN tests against measured cells, insulators' volumes were typically 2% too large with Pr or Nd and 1 to 2% too small with Dy to Tm, against 0.5% too large with Y, La or Lu.", "Our PAW files hold the 4f electrons of Er in the core, as those of a trivalent ion, so its 4f moments and levels are left out unless a method treats that shell by name."]}, "notes": ["Er is calculated as trivalent, with its 4f electrons held in the core, so their moment and levels are left out. Its PAW file is pslibrary's, regenerated by Quantum ESPRESSO 7.5's atomic code with an added f projector that was set by agreement with VASP.", "Holding 4f in the core can leave false steps in formation energy against La and Lu, which keep it in the valence. We haven't measured them in PBEsol. A frozen 4f shell overstates the lanthanides' contraction. In our r²SCAN tests against measured cells, insulators' volumes were typically 2% too large with Pr or Nd and 1 to 2% too small with Dy to Tm, against 0.5% too large with Y, La or Lu."], "values": {"volume_Å3_per_atom": 20.31, "density_g_per_cm3": 7.98, "formation_energy_eV_per_atom": -0.897, "band_gap_eV": 0.0, "magnetic_order_without_4f_moments": "none"}, "structure": {"cell": {"a": 4.178, "b": 10.324, "c": 3.767}, "sites": [["Er", "4c", 0, 0.1405, 0.25], ["Si", "4c", 0, 0.4226, 0.25]], "relaxed_in": "PBEsol", "starting_structure": "a measured one from the Crystallography Open Database", "before_relaxation": {"space_group": "Cmcm", "cell": {"a": 4.195, "b": 10.353, "c": 3.779}, "sites": [["Er", "4c", 0, 0.142, 0.25], ["Si", "4c", 0, 0.413, 0.25]]}}, "measured": ["Measured at an unlisted temperature: a = 4.195 Å, b = 10.353 Å and c = 3.779 Å (Thuéry et al., Journal of Magnetism and Magnetic Materials 109, 197, 1992; COD 1528129). The relaxed volume is 1.0% smaller. In the measured cell, the relaxed fractional coordinates put every atom within 0.10 Å of its measured place."], "notes_on_the_results": {"notes": ["Relaxed ErSi: space group Cmcm, 4 atoms in the primitive cell, 20.31 Å³ per atom, 7.98 g/cm³", "Neighbours: Er has 7 Si (4 at 2.89, 1 at 2.91 and 2 at 3.07 Å) and 6 Er (2 at 3.46 and 4 at 3.61 Å). Si has 2 Si at 2.47 Å (99° apart) and 7 Er (4 at 2.89, 1 at 2.91 and 2 at 3.07 Å).", "Formation energy: −0.897 eV per atom, from hcp Er (space group P6_3/mmc) and Si (space group Fd-3m).", "Magnetism: no moments. No lower state came from starting with parallel spins. Er's 4f moment is left out, since its 4f electrons are held in the core.", "Band gap (PBEsol): none, so it is a metal. The density of states at the Fermi level, averaged over about 0.1 eV, is 0.49 per eV per atom."]}, "run_times": {"this_calculation": ["Our DFT code, PBEsol single point, 4 runs (4 atoms): from 2 s (120 k-points, spin-polarised) to 7 s (400 k-points, spin-polarised, light settings) on 4 vCPUs (AMD EPYC), summing to 15 s.", "Our DFT code, PBEsol relaxation (4 atoms, 448 k-points, 6 steps): 15 s on 4 vCPUs (AMD EPYC).", "Our DFT code, PBEsol relaxation (4 atoms, 2,688 k-points, 5 steps): 17 s on 16 vCPUs (AMD EPYC).", "Our DFT code, PBEsol single point with band energies (4 atoms, 576 k-points, bands at 415 k-points): 6 s on 4 vCPUs (AMD EPYC).", "Together these used 6.9 vCPU-minutes."]}}